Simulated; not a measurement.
{"step": "SiHCl3* → SiCl3* + H*", "covered_by": "CH3*, 12 in the cell, or 7.9 a nm²", "face": "TaSi₂(10-12)", "about": "Part of a network of reactions for the thermal atomic layer deposition of TaSi2 on itself. The slab was cut from the crystal at rev-vdW-DF2's lattice (a = 4.800, c = 6.586 Å), and is 7.6 Å thick, with its lowest 52% of atoms held and Si outermost. In rev-vdW-DF2 it had the lowest surface energy of 24 endings of 6 low-index faces that aren't polar, each in its smallest cell, at chemical potentials midway between those of the film's equilibria with its two neighbouring solids. In rev-vdW-DF2's tests of this slab with Cl, CO and an adatom, a finer k-mesh than the energies' moved an energy of adsorption by up to 0.009 eV (0.6%), a wider cell (where the site was the same) by 0.01 eV (0.7%), and more held layers by 0.06 eV (3.8%), where the percentages are of those energies' mean size.", "method": "Plane-wave PAW DFT in our DFT code. rev-vdW-DF2 made the structures and vibrations, from starts that learned potentials proposed, and r²SCAN+rVV10, optB88-vdW and RPBE are single points on those structures. optB88-vdW is close kin to rev-vdW-DF2, so their agreement shows little. RPBE has no dispersion, so it binds large fragments too weakly, to the slab and to each other. A star marks what is adsorbed. Energies are electronic, with no zero-point energy unless they say so. PET-MAD ran with D3 dispersion. The slab is Ta27Si60, with its lowest 45 atoms held, in a cell of 1.53 nm² by 25 Å, with a dipole correction. Its k-mesh is 2×2 shifted for structures and 3×3 shifted for energies, which are extrapolated from a Gaussian smearing of 0.2 eV. Each energy had a search for lower electronic states. rev-vdW-DF2's also tested for a magnet, and the other methods have spin only where it found one. In a bond or a structure the slab's atoms are marked (s) and the layer's (l), and z is from the slab's highest atom under the layer alone. Atoms count as bonded within 1.22 times the sum of their covalent radii plus 0.1 Å, and hollows of different stacking aren't told apart. Wavenumbers are with the slab held still, so by the reduced mass the stretch of a bond to one of its atoms is too low, by up to about half where that atom is much the lighter. The layer is held still too, so the stretch of a heavy atom's bond to one of its light atoms can be several times too low. The layer's copies are spectators, and whatever the equation names is added to them. Every structure has that same count, which stay whole on the slab but are arranged anew, and its energy is taken against the layer alone, as its own search arranged it, which needn't be the lowest way. What is added can squeeze the spectators into the rest of a small cell, which can cost more than on a wide face at this coverage. Only a metal atom that is added, bare or in a complex, may bond to spectators, and not if one of its ligands is their like. Any other bond to one counts as another species, and so as another step. Whether such a layer would form, or last at a process's temperature, isn't tested here. Each reactant and product is at its lowest found, in a cell of its own with the whole layer. But SiHCl3* was sought by landing the free molecule, so a lower form may lie behind a barrier. A path may pass through such a form, and the values still count from the given one.", "the_layer_alone_in_rev-vdW-DF2": {"copies_by_their_bonds": {"C to 1 Si": 7, "C to 1 Si and 1 Ta; H to 1 Ta": 3, "C to 1 Ta": 2}, "it_rebuilds_the_face": "It moves atoms of the slab by up to about 1.1 Å."}, "search": "The learned potential PET-MAD began 18 scans and 40 guesses with the bonds half made, tried tops in 80 further arrangements of the spectators, and refined the lowest. DFT tried 3 of its lowest paths, and a lower one may exist. Moves between sites, of the spectators too, are taken to be faster than the step.", "known_errors": ["Against 15 barriers of small molecules on Ru, Rh, Ir and NiAl, derived from measurements (three are those of functionals that match molecular beams, one of them RPBE), the mean absolute error was 0.41 eV (46% of the mean size) in rev-vdW-DF2, 0.50 (55%) in r²SCAN+rVV10, 0.35 (39%) in optB88-vdW and 0.16 (18%) in RPBE. On average rev-vdW-DF2 put the 7 from the gas 0.56 eV (77%) too low, the 5 splittings on the surface 0.29 eV (31%) too low and the 3 recombinations 0.28 eV (22%) too high. In rev-vdW-DF2, 29 differences between them of over 0.2 eV (0.87 on average) were 58% off, and 86% had the right sign. So rev-vdW-DF2 missed our pass mark (0.2 eV and 25%, with differences under 50% off and 85% right in sign). RPBE met it. Trends between faces are barely tested. No measured case had a halogen, a precursor or a large ligand, or was on Mo or a silicide.", "That check is of clean faces. Among spectators only two values were checked, water's binding among O on Ru and CO's barrier to burning among O on Rh (with 0.44 of a layer, against the measured 0.5), and the mean absolute error was 0.18 eV (20% of the mean size) in rev-vdW-DF2, 0.33 (37%) in r²SCAN+rVV10, 0.18 (21%) in optB88-vdW and 0.27 (30%) in RPBE. These are too few for a pass.", "A lower arrangement may exist. A fragment that is no step's reactant has seldom had such a start.", "Of 161 random states and tops on covered faces, a search twice as long from another seed found one lower by over 0.1 eV for 29 (18%), by 1.12 eV at most, and only a higher one for 25. It found one for 1 of the 2 that had none.", "In 14 random cases with no spin in the narrower cells, VASP's r²SCAN+rVV10 gave the saddles' heights over their two ends within 0.008 eV of this program's on average (1.0% of their mean size), and 0.04 eV at worst."], "outcome": "The top is a saddle that was converged on DFT's forces, with a negative curvature along its mode. DFT relaxations from its two sides gave the structures before and after it. Those could stop at 0.05 eV/Å, so either may be a shelf and no true minimum.", "top_above_the_reactants_eV": {"covered": {"rev-vdW-DF2": 1.07, "r²SCAN+rVV10": 1.2, "optB88-vdW": 1.09, "RPBE": 1.66, "range": "0.59 eV, 47% of their mean size (0.13 eV without RPBE)"}}, "top_above_the_free_molecule_eV": {"covered": {"rev-vdW-DF2": 0.7, "r²SCAN+rVV10": 0.8, "optB88-vdW": 0.6, "RPBE": 1.8, "range": "1.20 eV, 123% of their mean size (0.20 eV without RPBE)", "signs": "agree"}}, "rates": {"about": "By transition-state theory, at kT/h over the highest in free energy of the top and the two sides, with no tunnelling, diffusion or count of equivalent paths. Where two fragments meet, a constant is per site, and is to be multiplied by both coverages. The adsorbate's atoms vibrate harmonically on a rigid slab, with imaginary modes and those under 50 cm⁻¹ raised to that, which understates the entropy of what is loosely bound. They leave out the layer's own vibrations and the entropy of its arrangements. The products apart have no energy here, so no rise to them is counted.", "°C": [200, 300, 400], "forward": {"rev-vdW-DF2_zero_point_change_to_the_top_eV": -0.15, "rev-vdW-DF2_prefactor_over_the_top_at_300_°C_per_s": "3.3e+12", "log10_rate_constant_per_s": {"rev-vdW-DF2": [2.6, 4.4, 5.7], "r²SCAN+rVV10": [1.2, 3.3, 4.7], "optB88-vdW": [2.4, 4.3, 5.6], "RPBE": [-3.7, -0.8, 1.3], "range": [6.3, 5.2, 4.4], "range_without_RPBE": [1.4, 1.1, 1.0]}}, "from_the_gas": {"about": "Of an ideal gas that is trapped at every collision, and then either leaves or takes this step, on 15 sites a nm². It assumes a free way to where the path begins, which may be a ready hole in the layer, so the real chance may be orders of magnitude lower.", "collisions_per_site_and_s_at_10_Pa": [6900.0, 6300.0, 5800.0], "log10_chance_per_collision_if_the_way_in_is_free": {"rev-vdW-DF2": [-10.0, -8.7, -7.7], "r²SCAN+rVV10": [-11.0, -9.5, -8.4], "optB88-vdW": [-8.9, -7.8, -7.0], "RPBE": [-21.7, -18.3, -15.9], "range": [12.8, 10.5, 8.9], "range_without_RPBE": [2.1, 1.7, 1.4]}}}, "in_rev-vdW-DF2": {"apart": {"SiHCl3*": "it lies clear of the slab", "H*": "H to 1 Si and 1 Ta"}, "along_the_path": {"before": {"eV_against_the_top_on_the_structures_mesh": -1.06, "parting_Si2–H3_Å": 1.47, "bonded": "it lies clear of the slab"}, "top": {"eV_against_the_top_on_the_structures_mesh": 0.0, "parting_Si2–H3_Å": 2.1, "bonded": "H to 1 Ta"}, "after": {"eV_against_the_top_on_the_structures_mesh": -0.4, "parting_Si2–H3_Å": 3.44, "bonded": "H to 1 Si and 1 Ta"}}, "at_the_top": {"bonds_to_the_slab_Å": {"H3–Ta(s)": [2.1]}, "own_bonds_Å": {"Cl1–Si2": 2.14, "Si2–Cl4": 2.14, "Si2–Cl5": 2.12}, "bader_charge_e": -0.59, "bader_charges_e": {"Cl1": -0.72, "Si2": 1.85, "H3": -0.27, "Cl4": -0.73, "Cl5": -0.72}, "work_function_eV": {"the_layer_alone": 3.86, "with_it": 4.75}, "wavenumbers_cm-1": "714i 50 54 64 77 83 92 158 164 220 412 448 461 615 895", "to_the_nearest_spectators_Å": ["Si2–H(l) 2.60", "Si2–H(l) 2.74", "Si2–H(l) 2.80"], "structure_Å": "Cl1 0.00 0.00 3.91; Si2 -1.88 -0.42 2.98; H3 -1.74 -0.83 0.93; Cl4 -3.00 1.36 3.35; Cl5 -2.74 -1.78 4.37; Ta(s) -2.53 -0.70 -1.01; H(l) -3.79 -1.79 1.87; H(l) -0.45 -2.67 2.36; H(l) -0.16 1.35 1.66"}}, "notes": ["On the clean face's lowest proposed path DFT found no saddle, as it only falls towards the products, so there is no top to compare.", "In RPBE the reactant lies above the free molecule at this structure, so barriers and rates from that state mean little there."], "doubts": ["Some of these results are doubtful; see the notes after them."], "notes_on_the_results": {"doubts": ["SiHCl3*, with the layer, moves an atom of the slab by about 1.13 Å, so it doesn't simply lie on the face as that was cut.", "In rev-vdW-DF2 3 of 5 starts of SiHCl3* on the clean face didn't stay as they were. The lowest of those became SiCl3* + H*, 0.55 eV below the given state, which may be short-lived.", "H*, with the layer, moves an atom of the slab by about 1.3 Å, so it doesn't simply lie on the face as that was cut.", "The top, with the layer, moves an atom of the slab by about 1.12 Å, so it doesn't simply lie on the face as that was cut.", "Past the top one product has yet to bond to the surface. DFT didn't follow the rest of the way, so the barrier may be too low."]}, "run_times": ["a search for a fragment's layers with the learned potential PET-MAD (167 atoms): 6,184 s on 16 vCPUs (AMD EPYC).", "anneals by molecular dynamics, and relaxations with a learned potential, and not DFT (135 atoms): 141 s on one shared H100.", "relaxations with a learned potential, and not DFT (135 atoms): 2 s on one shared H100.", "rev-vdW-DF2 relaxation of a slab in our DFT code, 5 runs (135 atoms): 178 to 352 s each on 16 vCPUs (AMD EPYC).", "rev-vdW-DF2 single point on a slab in our DFT code, with a search for lower electronic states, 3 runs (135 to 140 atoms): 43 to 565 s each on 16 vCPUs (AMD EPYC, Intel Xeon).", "a search for a fragment's poses with the learned potential PET-MAD (92 atoms): 491 s on 16 vCPUs (AMD EPYC).", "a search for a step's saddles with the learned potential PET-MAD, 2 runs (92 to 140 atoms): 1,798 to 1,953 s each on 16 vCPUs (AMD EPYC, Intel Xeon).", "a search for a fragment's poses among spectators with the learned potential PET-MAD (140 atoms): 1,136 s on 16 vCPUs (Intel Xeon).", "rev-vdW-DF2 search for a saddle and its ends in our DFT code, with the learned potential PET-MAD choosing the steps (140 atoms): 4,033 s on 16 vCPUs (Intel Xeon).", "r²SCAN+rVV10 single point on a slab in our DFT code, with a search for lower electronic states, 2 runs (135 to 140 atoms): 195 to 309 s each on 16 vCPUs (AMD EPYC).", "optB88-vdW single point on a slab in our DFT code, with a search for lower electronic states, 2 runs (135 to 140 atoms): 128 to 237 s each on 16 vCPUs (AMD EPYC, Intel Xeon).", "RPBE single point on a slab in our DFT code, with a search for lower electronic states, 2 runs (135 to 140 atoms): 108 to 123 s each on 16 vCPUs (AMD EPYC, Intel Xeon).", "rev-vdW-DF2 force constants of an adsorbate by finite differences in our DFT code (140 atoms): 751 s on 16 vCPUs (Intel Xeon)."]}